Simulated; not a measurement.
{"formula": "RhF3", "space_group": "R-3c", "property": "band gap", "method": {"name": "HSE06, without phonons or spin–orbit coupling, but for the values that name the coupling", "program": "dft", "known_error": "In our tests on 13 compounds of Ru, Rh or Os without moments, to which it gave under 2.3 eV, HSE06's gap was always wider than the measured one, by 0.35 eV on average."}, "notes": ["If this gap lies between the filled and the empty d levels of Rh, excitations within that shell can absorb light far below it.", "Coordinates of k are in the reciprocal axes of the conventional cell."], "structure": {"cell": {"a": 4.883, "c": 13.605}, "sites": [["Rh", "6b", 0, 0, 0], ["F", "18e", 0.3343, 0, 0.25]], "relaxed_in": "r²SCAN", "starting_structure": "a measured one from the Crystallography Open Database"}, "values": {"band_gap_eV": 3.15, "gap_type": "indirect", "valence_top_at": "Γ", "conduction_bottom_at": "zone-boundary point k = (0, 0.5, 1)", "least_direct_gap_eV": 3.27, "least_direct_gap_at": "Γ", "band_gap_with_spin_orbit_eV": 3.14}, "ground_state": {"method": "r²SCAN", "program": "dft", "energy_above_hull_meV_per_atom": 0, "band_gap_eV": 1.37, "magnetic_order": "none"}, "notes_on_the_results": {"notes": ["The gap with spin–orbit coupling is HSE06's, less the 0.01 eV that the coupling takes from the gap in r²SCAN on this structure."]}, "run_times": {"this_property": ["HSE06 single point with band energies (8 atoms, 196 k-points, bands at 3 k-points): 36 s on 16 vCPUs (AMD EPYC).", "r²SCAN+SOC single point with band energies (8 atoms, 100 k-points, with a search for the band edges): 27 s on 16 vCPUs (Intel Xeon).", "Together these used 17 vCPU-minutes.", "Of these, the runs added for a study of the band edges with spin–orbit coupling used 7.2 vCPU-minutes."]}}